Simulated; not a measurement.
{"formula": "FeSi", "space_group": "P2_13", "property": "core-level shift in X-ray photoemission", "of": {"line": "Si 2p", "reference": "silicon, in space group 227"}, "method": {"name": "r²SCAN without spin–orbit coupling, with a core electron lifted to the Fermi level on one atom in a supercell of 64 atoms, and the valence electrons relaxed (ΔSCF). Our own script subtracts the reference crystal's result", "program": "VASP 6.6.1, with our DFT code and pydefect 0.10.1 for a charged supercell's images", "known_error": "Our only tests on magnets were ten lines of Fe, Co, Ni, NiO, Co₃Sn₂S₂, CuBi₂O₄ and VN (to which r²SCAN gives moments), of which divalent Cu's lay 1.5 eV below the measured one, and the others from 0.7 below to 0.4 above, while in ionic oxides without moments most lines were about 1 eV too high."}, "notes": ["The spins were started in the crystal's antiferromagnetic order. The reference, silicon, is calculated with no moments allowed, so any shift includes what the moments themselves do.", "The reference is counted from its valence band's top, so the shift is higher than it would be from its Fermi level, by up to its gap. The reference's hole is corrected for its periodic images, and that is subtracted with it.", "A positive shift is a higher binding energy than the reference's. The initial-state part is from the level's depth in the ground state, and the screening part is positive where the hole is screened less well than in the reference. Satellites, vibrations and surfaces are left out.", "The level's depth is from the crystal's own cell, and the screening part from two runs of the supercell with the same settings, with the hole and without. There the hole's atom is a species of its own, and the others may have softer PAW files.", "The reference was calculated at its measured structure.", "The remaining notes are on the crystal's structure and ground state.", "r²SCAN can give a metal moments that are too large, or that the real one lacks, and can choose the wrong order."], "caution": "The crystal's structure or ground state is in some doubt; see the notes after the results.", "values": {"binding_energy_from_the_fermi_level_eV": 99.29, "binding_energy_shift_eV": 0.5, "initial_state_part_eV": 0.65, "screening_part_eV": -0.15, "counted_from": "the Fermi level", "reference_counted_from": "the valence band's top"}, "structure": {"cell": {"a": 4.445}, "sites": [["Fe", "4a", 0.1109, 0.1109, 0.1109], ["Si", "4a", 0.4052, 0.4052, 0.4052]], "relaxed_in": "r²SCAN", "starting_structure": "a calculated one from the Materials Project"}, "ground_state": {"method": "r²SCAN", "program": "our DFT code", "energy_above_hull_meV_per_atom": 0, "magnetic_order": "antiferromagnetic", "kind_of_order_is_decided_in_this_method": false}, "notes_on_the_results": {"notes": ["The remaining notes are on the crystal's structure and ground state.", "The magnetic order is undecided, since the lowest states are too close to rank with confidence.", "In its magnetic order, a distortion strains the crystal by up to 1.5% and shifts atoms by up to 0.05 Å, which is averaged out in the structure that is given."]}, "run_times": {"this_property": ["Our DFT code, r²SCAN DFPT permittivity and Born charges with their ground state (2 atoms, 9×9×9 k-mesh, 9×9×9 k-mesh for the density and further k-points of its own for the field's response): 3 s on 4 vCPUs (AMD EPYC).", "pydefect, image-charge correction: 2 s on 4 vCPUs (AMD EPYC).", "Its runs, timed or not, include those on its reference."]}}